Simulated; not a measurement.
{"formula": "Sr3GdSb3", "space_group": "Cc", "property": "refractive index and optical absorption", "method": {"name": "r²SCAN+rVV10 by independent particles, moved to HSE06's gap, without excitons, local fields, phonons or spin–orbit coupling", "program": "dft", "known_error": "We have no test on magnets, and in our tests on 54 other crystals with direct gaps over 1.2 eV, it missed the refractive index measured below the gap by 3% on average."}, "notes": ["In a magnet one shift for all transitions is crude, and those within an ion's own shell, which colour many such crystals, are missing. r²SCAN+rVV10 misplaces the f levels of Gd, so the transitions from or to them are unreliable.", "Spin–orbit coupling, which is left out, narrows the band gap by an estimated 0.18 eV, and may move the onsets by as much.", "The onsets share the error of HSE06's gap. In our tests on 150 semiconductors to which it gave 1 to 4 eV, HSE06 missed the measured gap by 0.3 eV on average, and was up to about 1 eV too narrow in ionic ones.", "The remaining notes are on the crystal's structure and ground state.", "Without spin–orbit coupling, a narrow gap in r²SCAN+rVV10 of a compound of Sb, Te, Hg or Tl can be too wide as well as too narrow.", "With spin–orbit coupling a gap in r²SCAN+rVV10 is usually too narrow, so it needn't be nearer the real one than the gap without.", "r²SCAN+rVV10 can choose the wrong magnetic order, or give one to a crystal that really has none."], "structure": {"cell": {"a": 9.779, "b": 13.711, "c": 8.469, "beta": 124.89}, "sites": [["Sr", "4a", 0, 0.0005, 0], ["Sr", "4a", 0.1027, 0.2484, 0.2142], ["Sr", "4a", 0.3127, 0.181, 0.8472], ["Gd", "4a", 0.0655, 0.429, 0.8516], ["Sb", "4a", 0.2353, 0.3851, 0.6016], ["Sb", "4a", 0.3259, 0.0585, 0.4872], ["Sb", "4a", 0.4267, 0.3091, 0.2232]], "relaxed_in": "r²SCAN+rVV10", "starting_structure": "a guess, made by putting other elements into another crystal's structure, and relaxing or resizing it with learned potentials"}, "values": {"refractive_index_at_long_wavelengths": 3.31, "electronic_permittivity": 11.0, "refractive_index_at_589_nm": 4.0, "refractive_index_at_589_nm_by_polarisation": {"at 58° from a": 3.91, "at 23° from c": 3.96, "along b": 4.12}, "birefringence_at_long_wavelengths": 0.055, "birefringence_at_589_nm": 0.209, "abbe_number": null, "onset_of_direct_absorption_at_1_per_μm_eV": 1.3, "onset_above_band_gap_eV": 0.24, "onset_of_direct_absorption_at_10_per_μm_eV": 1.66, "direct_absorption_at_589_nm_per_μm": 27, "efficiency_of_an_ideal_solar_cell_0.5_μm_thick_by_direct_absorption_percent": 25.3}, "ground_state": {"method": "r²SCAN+rVV10", "program": "dft", "energy_above_hull_meV_per_atom": 0, "magnetic_order": "antiferromagnetic"}, "notes_on_the_results": {"notes": ["Every transition is moved up by 0.24 eV, which makes the least direct gap 1.26 eV, as in HSE06. The band gap in HSE06 is 1.06 eV, and without phonons nothing is absorbed between the two.", "The transition across r²SCAN+rVV10's least direct gap, at Γ, is allowed: its Kane energy 2|p|²/m is 1.13 eV, as a mean over polarisations. Several states lie at each end, and the Kane energy is summed over those at one end. Another strong transition lies only 0.06 eV higher, and isn't counted.", "The polarisations' onsets lie close together: their spread, from where one reaches 1 per μm to where all do, is 0.03 eV.", "Up to 8 eV, the mean ε₂, smoothed by 0.1 eV, has a peak of 13 at 2.5 eV.", "Light of 589 nm lies above the direct gap, so the index there is the real part of a complex one, which we haven't tested and which can change fast with the wavelength. The mean index doesn't rise from 656 nm to 486, where it is 4.15 and 3.42, so it has no Abbe number.", "Sunlight (AM1.5G) offers 45.2 mA/cm² above the band gap of 1.06 eV, of which a film 500 nm thick on a mirror, with no reflection at its front, absorbs 36.0 by direct transitions. With only the radiative loss of a perfect absorber with that gap, a film's efficiency would be 25.3%."]}, "run_times": {"this_property": ["HSE06 single point with band energies (14 atoms, 3×3×3 k-mesh, bands at 7 k-points, spin-polarised): 1.7 min on 16 vCPUs (Intel Xeon).", "PBEsol+U single point (14 atoms, 8 k-points, spin-polarised): 27 s on 4 vCPUs (Intel Xeon).", "HSE06 single point (14 atoms, 3×3×3 k-mesh, spin-polarised): 1.9 min on 16 vCPUs (Intel Xeon).", "r²SCAN+rVV10 single point with independent-particle optics (14 atoms, 90 k-points, 228 bands, k·p interpolation between the k-points, spin-polarised): 4.9 min on 16 vCPUs (Intel Xeon).", "r²SCAN+rVV10 single point with independent-particle optics (14 atoms, 90 k-points, 1 k-point for the optics, 78 empty bands, spin-polarised): 5.0 min on 16 vCPUs (Intel Xeon).", "Together these used 3.6 vCPU-hours."]}}